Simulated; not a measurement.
{"formula": "CdSe", "space_group": "R3m", "property": "band gap under pressure", "method": {"name": "r²SCAN+rVV10, from cells of slightly less and more volume with the shape and atoms relaxed, at 0 K", "program": "dft", "known_error": "In our tests of r²SCAN on nine mostly stiff crystals without moments, the gap's dE/d ln V was on average 1.0 eV from the measured one and its dE/dP 7 meV per GPa, though a soft crystal's error per GPa can be many times that."}, "caution": "The crystal's structure or ground state is in some doubt; see the notes after the results.", "values": {"gap_slope_with_pressure_meV_per_GPa": 41.5, "gap_slope_with_log_volume_eV": -2.24, "least_direct_gap_slope_with_log_volume_eV": -2.24, "hydrostatic_bulk_modulus_GPa": 54.0}, "measured": ["Measured on CdSe (P63mc): bulk modulus 53 GPa.", "Measured on CdSe (wurtzite, P63mc): bulk modulus 53 GPa.", "Measured on CdSe (P63mc): pressure slope of the gap 50 meV/GPa (direct).", "Measured on CdSe (P63mc): pressure slope of the gap 50 meV/GPa (direct gap)."], "structure": {"cell": {"a": 4.315, "c": 31.698}, "sites": [["Cd", "3a", 0, 0, 0], ["Cd", "3a", 0, 0, 0.2222], ["Cd", "3a", 0, 0, 0.4445], ["Se", "3a", 0, 0, 0.0835], ["Se", "3a", 0, 0, 0.3056], ["Se", "3a", 0, 0, 0.5279]], "relaxed_in": "r²SCAN+rVV10", "starting_structure": "a calculated one from the Alexandria database"}, "ground_state": {"method": "r²SCAN+rVV10", "program": "dft", "energy_above_hull_meV_per_atom": 0, "band_gap_eV": 1.06, "magnetic_order": "none"}, "notes_on_the_results": {"notes": ["With 2% less and more volume (steps of 0.02 in ln V), and the shape and atoms relaxed, the pressure changes by +1.13 and −1.03 GPa, which is a bulk modulus of 54.0 GPa. Each 1% of volume changes a by 0.34% and c by 0.32%.", "The r²SCAN+rVV10 gap changes by +45 meV when squeezed and by −45 meV when stretched, so dE/d ln V is −2.24 eV and dE/dP is 41.5 meV per GPa.", "The gap stays direct, so the least direct gap has nearly the same slope.", "The remaining notes are on the crystal's structure and ground state.", "At its size, the gap in r²SCAN+rVV10 is typically 20 to 40% too narrow, by our tests, and can be under half the real one."]}, "run_times": {"this_property": ["r²SCAN+rVV10 relaxation in a fixed cell, 5 runs (6 atoms, 338 k-points): from 8 s (1 step) to 14 s (4 steps) on 16 vCPUs (AMD EPYC), summing to 60 s.", "r²SCAN+rVV10 single point with band energies, 3 runs (6 atoms, 64 k-points, bands at 34 k-points): 8 to 9 s each on 4 vCPUs (AMD EPYC), summing to 26 s.", "Together these used 18 vCPU-minutes."]}}